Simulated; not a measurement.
{"formula": "Ag2MnGeS4", "space_group": "I-4", "property": "piezoelectric response", "method": {"name": "r²SCAN, from the Berry phases and stresses of strained cells, the Born charges and the vibrations at Γ, at 0 K, with those charges from Berry phases, and with the electronic permittivity in HSE06, in its magnetic order", "program": "dft", "known_error": "In our tests of r²SCAN on three crystals like wurtzite, d₃₃ was 2 to 20% from the measured one, and a soft crystal's coefficients, or those whose electrons' and atoms' parts largely cancel, can be much further off; none of those tests was on a magnet."}, "notes": ["Perturbation theory here doesn't take r²SCAN with spin, so the electronic permittivity, on which k² and g rest in part, is HSE06's. In our tests HSE06's electronic permittivity was 5% below the measured one in MnO, and 7 to 25% below PBEsol+U's in four oxides.", "The coefficients are the independent ones of one domain, in Voigt's notation, with x along a and y in the plane of a and b. e is for a held strain, and d for a free crystal. Both change sign in the inverted crystal.", "The remaining notes are on the crystal's structure and ground state.", "r²SCAN can choose the wrong magnetic order, or give one to a crystal that really has none."], "caution": "The crystal's structure or ground state is in some doubt; see the notes after the results.", "structure": {"cell": {"a": 5.735, "c": 10.742}, "sites": [["Ag", "2a", 0, 0, 0], ["Ag", "2c", 0, 0.5, 0.25], ["Mn", "2b", 0, 0, 0.5], ["Ge", "2d", 0, 0.5, 0.75], ["S", "8g", 0.2147, 0.2654, 0.6301]], "relaxed_in": "r²SCAN", "starting_structure": "a calculated one, made by putting other elements into a structure from the Materials Project or the Crystallography Open Database and relaxing it with the learned potential PET-OMat"}, "values": {"largest_longitudinal_e_C_per_m2": 0.32, "largest_longitudinal_d_pC_per_N": 8.2, "largest_shear_d_pC_per_N": 18.6, "size_of_hydrostatic_d_pC_per_N": 0.0, "largest_longitudinal_g_mV_m_per_N": 105, "largest_thickness_coupling_k2_percent": 1.5, "largest_shear_thickness_coupling_k2_percent": 8.0, "largest_clamped_film_e31f_C_per_m2": 0.4, "largest_harvesting_figure_GPa": 2.2, "e_C_per_m2": {"e14": 0.35, "e15": -0.04, "e31": -0.03, "e36": 0.13}, "d_pC_per_N": {"d14": 18.4, "d15": -2.2, "d31": -1.3, "d36": 5.1}, "elastic_constants_GPa": {"C11": 76.0, "C12": 55.6, "C13": 54.8, "C33": 73.1, "C44": 18.8, "C66": 25.0, "C16": -0.1}}, "ground_state": {"method": "r²SCAN", "program": "dft", "energy_above_hull_meV_per_atom": 0, "magnetic_order": "antiferromagnetic"}, "notes_on_the_results": {"notes": ["The longitudinal e is largest in size along (x, y, z) = (0.54, 0.61, 0.58), at +0.32 C/m². Of that, −0.65 comes from the electrons with the atoms held, and +0.97 from the atoms' shifts.", "A plate's most nearly longitudinal thickness vibration has a coupling k² of up to 1.5%, with the plate's normal along (x, y, z) = (0.52, 0.61, 0.59). Along it, the static permittivity with the cell held is 8.3, and the stiffness against stretching is 89 GPa. A shear thickness vibration's k² is up to 8.0%, with the normal along (x, y, z) = (0.66, 0.75, 0.00). Its motion is along (x, y, z) = (0.00, 0.00, 1.00), with an e of 0.35 C/m² in size and a stiffness at zero field of 18.8 GPa. The static permittivity along that normal is 8.4.", "In a film that its substrate holds in the plane, the transverse coefficient e₃₁,f, which is the charge on its faces for a stretch in the plane, is up to 0.40 C/m² in size, with the film's normal along (x, y, z) = (0.51, 0.60, 0.61). With that normal, e₃₁,f is −0.40 C/m² for a stretch along (x, y, z) = (−0.46, −0.41, 0.79), against −0.27 for one across that. Of the −0.40, +0.65 comes from the electrons with the atoms held, and −1.05 from the atoms' shifts. The harvesting figure e₃₁,f²/ε is up to 2.2 GPa, with the normal along (x, y, z) = (0.51, 0.60, 0.61), where the film's relative permittivity is 8.4.", "In size, the largest longitudinal d is 8.2 pC/N, along (x, y, z) = (0.53, 0.62, 0.58). The largest voltage coefficient g of a plate with electrodes on its faces, which is d over the free crystal's permittivity, both along its normal, is 105 mV m/N, along (x, y, z) = (0.52, 0.62, 0.59). The largest shear coefficient of any cut is 18.6 pC/N in size, with the field along (x, y, z) = (0.66, 0.75, 0.00), and the shear in a plane that contains the field. The crystal isn't polar, so an equal pressure on all sides gives no polarisation.", "For comparison, the crystal was relaxed again and calculated wholly in PBEsol, with a U of 3.9 eV on Mn. Its volume there is 1.9% smaller. Its gap on the k-mesh is then 1.06 eV. That gives a largest longitudinal e of 0.29 C/m² and d of 6.8 pC/N. That relaxation, and any run in PBEsol with phonons or Berry phases, count in this record's times, but not in its values.", "The remaining notes are on the crystal's structure and ground state.", "Without a U, the gap in r²SCAN of a compound with moments on an open d shell can be several times too narrow."]}, "run_times": {"this_property": ["r²SCAN finite-difference Γ-point phonons with their ground state (16 atoms, 75 k-points, spin-polarised): 6.4 min on 16 vCPUs (AMD EPYC).", "r²SCAN single point with Berry-phase polarisation (16 atoms, 75 k-points, spin-polarised): 29 s on 4 vCPUs (AMD EPYC).", "r²SCAN single point with Berry-phase polarisation, 19 runs (16 atoms, spin-polarised): from 17 s (75 k-points) to 39 s (108 k-points) on 16 vCPUs (AMD EPYC), summing to 7.8 min.", "HSE06 single point (16 atoms, 18 k-points, spin-polarised): 37 s on 16 vCPUs (AMD EPYC).", "HSE06 DFPT permittivity and Born charges with their ground state (16 atoms, 18 k-points, further k-points of its own for the field's response, spin-polarised): 9.5 min on 32 vCPUs (AMD EPYC).", "PBEsol+U single point, 2 runs (16 atoms, spin-polarised): 18 s (36 k-points) and 34 s (128 k-points) on 4 vCPUs (AMD EPYC).", "PBEsol+U relaxation (16 atoms, 36 k-points, spin-polarised, 6 steps): 17 s on 16 vCPUs (AMD EPYC).", "PBEsol+U single point with band energies (16 atoms, 128 k-points, bands at 31 k-points, spin-polarised): 15 s on 16 vCPUs (AMD EPYC).", "PBEsol+U single point with band energies (16 atoms, 128 k-points, bands at 3 k-points, spin-polarised): 36 s on 4 vCPUs (AMD EPYC).", "PBEsol+U DFPT Γ-point phonons, permittivity and Born charges with their ground state (16 atoms, 64 k-points, spin-polarised): 37 min on 16 vCPUs (AMD EPYC).", "PBEsol+U single point with Berry-phase polarisation (16 atoms, 108 k-points, spin-polarised): 20 s on 4 vCPUs (AMD EPYC).", "PBEsol+U single point with Berry-phase polarisation, 4 runs (16 atoms, 108 k-points, spin-polarised): 16 to 28 s each on 16 vCPUs (AMD EPYC), summing to 84 s.", "Together these used 20 vCPU-hours."]}}